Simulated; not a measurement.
{"formula": "Sc4CoSn", "space_group": "C2/c", "property": "magnetic ground state among collinear orders", "method": {"name": "r²SCAN", "program": "dft", "known_error": "On metals of V to Ni other than oxides and halides in our tests, it told rightly whether a magnet has a net moment or is an antiferromagnet in 82 of 96, made strong magnets' net moments 14% too large on average, and gave moments to 13 of 22 that have no magnetic order. Its competing phases and elements may have used any of our builds. Put on one zero, their energies agreed within 0.13 meV per atom in nine of ten, but about one magnetic run in fifty ended in another state."}, "notes": ["The moments are spins alone, and a site's is that within a sphere whose radius is about 0.4 of its atom's shortest bond.", "A label such as Sc1 counts that element's sites, in the structure's order.", "The values with spin–orbit coupling rest on a further run, with no atom moved and the spins started along c. All the others leave it out.", "r²SCAN puts the magnetic metals Cr, Fe and Co too low in energy beside many of their compounds, so one that has been made can seem unstable, most of all where that element is among its competing phases.", "Plain r²SCAN's moments in the antiferromagnetic metals that we tested were about right where the measured ones are large, but 1 to 2 μB too high where those are about 2 μB or less. Plain r²SCAN also gives moments, small or large, to many metals that have no magnetic order."], "caution": "Some of these results are doubtful; see the notes after them.", "structure": {"cell": {"a": 8.22, "b": 12.472, "c": 5.525, "beta": 111.72}, "sites": [["Sc", "8f", 0.1089, 0.1647, 0.0607], ["Sc", "8f", 0.2223, 0.4282, 0.3561], ["Co", "4e", 0, 0.0008, 0.25], ["Sn", "4e", 0, 0.6298, 0.25]], "relaxed_in": "r²SCAN", "starting_structure": "a calculated one from the Alexandria database"}, "values": {"magnetic_order": "antiferromagnetic", "kind_of_order_is_decided_in_this_method": false, "net_moment_μB_per_formula_unit": 0.0, "site_moments_μB": {"Sc1": [0.08, -0.08], "Sc2": [0.17, -0.17], "Co": [0.43, -0.43]}, "with_spin_orbit": {"sizes_of_spin_moments_μB": {"Sc": 0.13, "Co": 0.43}}, "without_it_on_the_same_k_points": {"sizes_of_spin_moments_μB": {"Sc": 0.13, "Co": 0.43}}, "list_of_orders": [{"order": "spins opposed in all of the Co–Sc1 pairs at 2.61 Å, all of the Co–Sc2 pairs at 2.65 Å and none of the Co–Co pairs at 7.42 Å", "energy_meV_per_magnetic_atom": -3.7}, {"order": "the ground state's order (spins opposed in all of the Co–Sc2 pairs at 2.65 Å and all of the Co–Co pairs at 7.42 Å)", "energy_meV_per_magnetic_atom": -2.7}, {"order": "Co opposed to Sc (spins opposed in all of the Co–Sc1 pairs at 2.61 Å, all of the Co–Sc2 pairs at 2.65 Å and none of the Co–Co pairs at 7.42 Å)", "energy_meV_per_magnetic_atom": 0}]}, "ground_state": {"method": "r²SCAN", "program": "dft", "energy_above_hull_meV_per_atom": 49}, "notes_on_the_results": {"notes": ["By their coarse meshes of k-points, the list's energies can be several meV off.", "The magnetic order is undecided, since the lowest states are too close to rank with confidence. One of them has a net moment of 0.8 μB per formula unit, and the values are for another. Spins are parallel out to 5.52 Å, and opposed in all of the Co–Co pairs at 7.40 Å and in all at 7.43 Å. The spins form alternating (010) layers, 6.2 Å apart.", "This is the lowest state found from 76 collinear starts. The list's distances and energies, per Co, are from rougher runs with fewer k-points, on the structure relaxed from parallel spins. With the two compared states relaxed and with the full k-points, this state lies 4.3 meV per Co below the state that parallel spins led to. The order that is lowest in the list has no final run to set against this one, so the pattern of the opposed spins is in doubt. Some spins of a parallel start turned over by themselves, so there is no relaxed parallel state to compare with. One of the rougher runs did end with its spins parallel on Co (0.1 μB on Sc), at +9.9 on the list's scale. The list leaves out further states, from +9.9 up."]}}